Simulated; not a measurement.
{"material": "amorphous AlBO₃ on GaN", "family": "amorphous insulators on GaN and silicon carbide", "design": {"channel": "GaN", "host": "Al", "guest": "B", "share": 0.5, "nitrogen": 0}, "what": "one periodic stack of amorphous AlBO₃ and GaN(0001), with two interfaces", "formula": "Al27Ga120B27H18N120O90", "method": "Quenched from the melt with the learned potential PET-MAD, and partly relaxed in r²SCAN with the channel's inner planes held. The barriers use this stack's line-up, HSE06 edges for the channel, and dielectric-dependent PBE0 edges for the vibrating glass. The channel is two mirrored halves, whose backs are capped with hydrogen and face each other across a gap.", "check_against_measurements": {"summary": "Barriers for holes were compared with 18 photoemission values from three groups, mostly of simple oxides on GaN. A change of insulator within one group's values was 0.63 eV off, against 1.03 eV for predicting no change, but among the metal oxides alone it was hardly better than predicting no change. Barriers for electrons failed the same check (1.6 eV off, no better than no change), and oxynitrides, the interface's own dipole and the other properties are unchecked.", "properties": {"barrier for holes": {"bar": "missed, with an error in a change of 0.63 eV, where 0.5 was allowed and predicting no change gives 1.03", "least_change_taken_as_resolved": "0.65 eV"}}, "failed": {"barrier for electrons": "an error in a change of 1.63 eV, against a bar of 0.50 and 1.60 for predicting no change"}}, "known_limit": "Against 12 measured cases on GaN and SiC, ten of this method's conduction edges were within about 0.8 eV, as often high as low. MgO's was about 3 eV too low, and that of an oxide of Al and Ti 1.5 eV too high. So a change in the barrier for electrons between insulators was no better than predicting none.", "caveats": ["By our own rule, a cell is partly crystallised if its cations' strongest Bragg peak is over half a perfect crystal's. Glassy ones have 0.15 to 0.4 of it, and some lie between.", "The hybrid's gaps of these glasses can miss those of real films by about 2 eV either way. Silica's is 9.9 eV against a measured 8.9 (Afanas'ev and Stesmans, 2000), and MgO's barriers on GaN are 2.3 eV for holes and 0.1 for electrons, against a measured 1.2 and 2.8 (Supardan and colleagues, 2019)."], "against_photoemission": "This very pair wasn't compared. In the check's Al₂O₃ on GaN, the insulator's conduction edge over the channel's valence edge is 0.13 eV above the median of 3 series of measurements (whose values span 0.8 eV), and the barrier for holes is within 0.1 eV of the median of 2 series of measurements (whose values span 0.8 eV). In the check's Al₀.₆₄Ti₀.₃₆O₁.₆₈ on GaN, the insulator's conduction edge over the channel's valence edge is 1.55 eV above one group's measured value, and the barrier for holes is 0.66 eV above one group's measured value. This design may miss by another amount.", "quench_ps": 13.8, "partly_crystallised": false, "strongest_bragg_peak_of_the_cations": 0.143, "barriers_ev": {"electrons": 3.875, "holes": 1.45}, "r2scan_gap_at_one_k_point_ev": 1.644, "largest_force_left_ev_angstrom": 0.22, "structure_from_learned_potential": {"lattice_angstrom": [[9.567, 5.524, 0.0], [-9.567, 5.524, 0.0], [0.0, 0.0, 47.67]], "sites_fractional": [["Ga", 0.0055, 0.5033, 0.5892], ["Ga", 0.1681, 0.8302, 0.5907], ["Ga", 0.0023, 0.0088, 0.5889], ["Ga", 0.1676, 0.3336, 0.5849], ["Ga", 0.345, 0.6696, 0.5883], ["Ga", 0.3299, 0.1663, 0.5886], ["Ga", 0.5022, 0.4978, 0.5866], ["Ga", 0.6675, 0.8371, 0.587], ["Ga", 0.497, 0.9957, 0.5896], ["Ga", 0.6689, 0.3319, 0.5876], ["Ga", 0.8362, 0.6678, 0.5825], ["Ga", 0.8355, 0.1724, 0.5921], ["N", 0.174, 0.6667, 0.5761], ["N", 0.3301, 0.9983, 0.5764], ["N", 0.1674, 0.1676, 0.5724], ["N", 0.3372, 0.5009, 0.574], ["N", 0.5017, 0.8349, 0.5736], ["N", 0.5011, 0.3301, 0.5749], ["N", 0.6691, 0.6673, 0.5746], ["N", 0.8341, 0.0054, 0.5761], ["N", 0.664, 0.1629, 0.576], ["N", 0.8394, 0.5024, 0.5744], ["N", 0.003, 0.8379, 0.5767], ["N", 0.0013, 0.3368, 0.5752], ["Ga", 0.1679, 0.6665, 0.5347], ["Ga", 0.3333, 1.0, 0.5349], ["Ga", 0.1672, 0.1667, 0.5329], ["Ga", 0.3335, 0.5004, 0.5334], ["Ga", 0.4996, 0.8337, 0.5335], ["Ga", 0.4995, 0.3319, 0.5339], ["Ga", 0.6659, 0.6669, 0.5331], ["Ga", 0.834, 0.0021, 0.5348], ["Ga", 0.6662, 0.165, 0.5348], ["Ga", 0.8343, 0.4989, 0.5332], ["Ga", 0.0026, 0.8363, 0.534], ["Ga", 0.9992, 0.3332, 0.5342], ["N", 0.0, 0.5, 0.5207], ["N", 0.1667, 0.8333, 0.5207], ["N", 0.0, 0.0, 0.5207], ["N", 0.1667, 0.3333, 0.5207], ["N", 0.3333, 0.6667, 0.5207], ["N", 0.3333, 0.1667, 0.5207], ["N", 0.5, 0.5, 0.5207], ["N", 0.6667, 0.8333, 0.5207], ["N", 0.5, 0.0, 0.5207], ["N", 0.6667, 0.3333, 0.5207], ["N", 0.8333, 0.6667, 0.5207], ["N", 0.8333, 0.1667, 0.5207], ["Ga", 0.0, 0.5, 0.4796], ["Ga", 0.1667, 0.8333, 0.4796], ["Ga", 0.0, 0.0, 0.4796], ["Ga", 0.1667, 0.3333, 0.4796], ["Ga", 0.3333, 0.6667, 0.4796], ["Ga", 0.3333, 0.1667, 0.4796], ["Ga", 0.5, 0.5, 0.4796], ["Ga", 0.6667, 0.8333, 0.4796], ["Ga", 0.5, 0.0, 0.4796], ["Ga", 0.6667, 0.3333, 0.4796], ["Ga", 0.8333, 0.6667, 0.4796], ["Ga", 0.8333, 0.1667, 0.4796], ["N", 0.1667, 0.6667, 0.4662], ["N", 0.3333, 1.0, 0.4662], ["N", 0.1667, 0.1667, 0.4662], ["N", 0.3333, 0.5, 0.4662], ["N", 0.5, 0.8333, 0.4662], ["N", 0.5, 0.3333, 0.4662], ["N", 0.6667, 0.6667, 0.4662], ["N", 0.8333, 1.0, 0.4662], ["N", 0.6667, 0.1667, 0.4662], ["N", 0.8333, 0.5, 0.4662], ["N", 0.0, 0.8333, 0.4662], ["N", 1.0, 0.3333, 0.4662], ["Ga", 0.1667, 0.6667, 0.4251], ["Ga", 0.3333, 1.0, 0.4251], ["Ga", 0.1667, 0.1667, 0.4251], ["Ga", 0.3333, 0.5, 0.4251], ["Ga", 0.5, 0.8333, 0.4251], ["Ga", 0.5, 0.3333, 0.4251], ["Ga", 0.6667, 0.6667, 0.4251], ["Ga", 0.8333, 1.0, 0.4251], ["Ga", 0.6667, 0.1667, 0.4251], ["Ga", 0.8333, 0.5, 0.4251], ["Ga", 0.0, 0.8333, 0.4251], ["Ga", 1.0, 0.3333, 0.4251], ["N", 0.0, 0.5, 0.4117], ["N", 0.1667, 0.8333, 0.4117], ["N", 0.0, 0.0, 0.4117], ["N", 0.1667, 0.3333, 0.4117], ["N", 0.3333, 0.6667, 0.4117], ["N", 0.3333, 0.1667, 0.4117], ["N", 0.5, 0.5, 0.4117], ["N", 0.6667, 0.8333, 0.4117], ["N", 0.5, 0.0, 0.4117], ["N", 0.6667, 0.3333, 0.4117], ["N", 0.8333, 0.6667, 0.4117], ["N", 0.8333, 0.1667, 0.4117], ["Ga", 0.0, 0.5, 0.3706], ["Ga", 0.1667, 0.8333, 0.3706], ["Ga", 0.0, 0.0, 0.3706], ["Ga", 0.1667, 0.3333, 0.3706], ["Ga", 0.3333, 0.6667, 0.3706], ["Ga", 0.3333, 0.1667, 0.3706], ["Ga", 0.5, 0.5, 0.3706], ["Ga", 0.6667, 0.8333, 0.3706], ["Ga", 0.5, 0.0, 0.3706], ["Ga", 0.6667, 0.3333, 0.3706], ["Ga", 0.8333, 0.6667, 0.3706], ["Ga", 0.8333, 0.1667, 0.3706], ["N", 0.1667, 0.6667, 0.3572], ["N", 0.3333, 1.0, 0.3572], ["N", 0.1667, 0.1667, 0.3572], ["N", 0.3333, 0.5, 0.3572], ["N", 0.5, 0.8333, 0.3572], ["N", 0.5, 0.3333, 0.3572], ["N", 0.6667, 0.6667, 0.3572], ["N", 0.8333, 1.0, 0.3572], ["N", 0.6667, 0.1667, 0.3572], ["N", 0.8333, 0.5, 0.3572], ["N", 0.0, 0.8333, 0.3572], ["N", 1.0, 0.3333, 0.3572], ["H", 0.3333, 1.0, 0.3358], ["H", 0.1667, 0.1667, 0.3358], ["H", 0.3333, 0.5, 0.3358], ["H", 0.5, 0.8333, 0.3358], ["H", 0.6667, 0.6667, 0.3358], ["H", 0.6667, 0.1667, 0.3358], ["H", 0.8333, 0.5, 0.3358], ["H", 0.0, 0.8333, 0.3358], ["H", 1.0, 0.3333, 0.3358], ["Ga", 0.9947, 0.4957, 0.0008], ["Ga", 0.1656, 0.8313, 0.0046], ["Ga", 0.9932, 0.9936, 0.0001], ["Ga", 0.1654, 0.3352, 0.0003], ["Ga", 0.3398, 0.6682, 0.0027], ["Ga", 0.3378, 0.1659, 0.0001], ["Ga", 0.4971, 0.4948, 0.0004], ["Ga", 0.6717, 0.8415, 0.9985], ["Ga", 0.4872, 0.995, 0.9982], ["Ga", 0.6669, 0.3365, 0.0019], ["Ga", 0.8402, 0.667, 0.9976], ["Ga", 0.8293, 0.163, 0.9991], ["N", 0.1664, 0.6599, 0.0133], ["N", 0.33, 0.9981, 0.0154], ["N", 0.165, 0.1648, 0.011], ["N", 0.3329, 0.4974, 0.0145], ["N", 0.5029, 0.8373, 0.014], ["N", 0.5013, 0.3355, 0.0154], ["N", 0.6689, 0.6682, 0.0098], ["N", 0.8311, 0.0025, 0.0144], ["N", 0.6604, 0.1624, 0.011], ["N", 0.8349, 0.5022, 0.0149], ["N", 0.998, 0.8304, 0.0144], ["N", 0.9957, 0.3292, 0.0134], ["Ga", 0.1664, 0.6648, 0.0549], ["Ga", 0.3344, 0.0007, 0.0553], ["Ga", 0.1666, 0.166, 0.0536], ["Ga", 0.3335, 0.4992, 0.055], ["Ga", 0.5013, 0.8349, 0.0544], ["Ga", 0.5002, 0.3338, 0.0552], ["Ga", 0.6675, 0.6672, 0.0531], ["Ga", 0.8325, 0.0003, 0.0547], ["Ga", 0.6656, 0.1654, 0.0535], ["Ga", 0.8337, 0.501, 0.0549], ["Ga", 0.9987, 0.8325, 0.0549], ["Ga", 0.9991, 0.3324, 0.0544], ["N", 0.0, 0.5, 0.0679], ["N", 0.1667, 0.8333, 0.0679], ["N", 0.0, 0.0, 0.0679], ["N", 0.1667, 0.3333, 0.0679], ["N", 0.3333, 0.6667, 0.0679], ["N", 0.3333, 0.1667, 0.0679], ["N", 0.5, 0.5, 0.0679], ["N", 0.6667, 0.8333, 0.0679], ["N", 0.5, 0.0, 0.0679], ["N", 0.6667, 0.3333, 0.0679], ["N", 0.8333, 0.6667, 0.0679], ["N", 0.8333, 0.1667, 0.0679], ["Ga", 0.0, 0.5, 0.109], ["Ga", 0.1667, 0.8333, 0.109], ["Ga", 0.0, 0.0, 0.109], ["Ga", 0.1667, 0.3333, 0.109], ["Ga", 0.3333, 0.6667, 0.109], ["Ga", 0.3333, 0.1667, 0.109], ["Ga", 0.5, 0.5, 0.109], ["Ga", 0.6667, 0.8333, 0.109], ["Ga", 0.5, 0.0, 0.109], ["Ga", 0.6667, 0.3333, 0.109], ["Ga", 0.8333, 0.6667, 0.109], ["Ga", 0.8333, 0.1667, 0.109], ["N", 0.1667, 0.6667, 0.1224], ["N", 0.3333, 1.0, 0.1224], ["N", 0.1667, 0.1667, 0.1224], ["N", 0.3333, 0.5, 0.1224], ["N", 0.5, 0.8333, 0.1224], ["N", 0.5, 0.3333, 0.1224], ["N", 0.6667, 0.6667, 0.1224], ["N", 0.8333, 1.0, 0.1224], ["N", 0.6667, 0.1667, 0.1224], ["N", 0.8333, 0.5, 0.1224], ["N", 0.0, 0.8333, 0.1224], ["N", 1.0, 0.3333, 0.1224], ["Ga", 0.1667, 0.6667, 0.1634], ["Ga", 0.3333, 1.0, 0.1634], ["Ga", 0.1667, 0.1667, 0.1634], ["Ga", 0.3333, 0.5, 0.1634], ["Ga", 0.5, 0.8333, 0.1634], ["Ga", 0.5, 0.3333, 0.1634], ["Ga", 0.6667, 0.6667, 0.1634], ["Ga", 0.8333, 1.0, 0.1634], ["Ga", 0.6667, 0.1667, 0.1634], ["Ga", 0.8333, 0.5, 0.1634], ["Ga", 0.0, 0.8333, 0.1634], ["Ga", 1.0, 0.3333, 0.1634], ["N", 0.0, 0.5, 0.1769], ["N", 0.1667, 0.8333, 0.1769], ["N", 0.0, 0.0, 0.1769], ["N", 0.1667, 0.3333, 0.1769], ["N", 0.3333, 0.6667, 0.1769], ["N", 0.3333, 0.1667, 0.1769], ["N", 0.5, 0.5, 0.1769], ["N", 0.6667, 0.8333, 0.1769], ["N", 0.5, 0.0, 0.1769], ["N", 0.6667, 0.3333, 0.1769], ["N", 0.8333, 0.6667, 0.1769], ["N", 0.8333, 0.1667, 0.1769], ["Ga", 0.0, 0.5, 0.2179], ["Ga", 0.1667, 0.8333, 0.2179], ["Ga", 0.0, 0.0, 0.2179], ["Ga", 0.1667, 0.3333, 0.2179], ["Ga", 0.3333, 0.6667, 0.2179], ["Ga", 0.3333, 0.1667, 0.2179], ["Ga", 0.5, 0.5, 0.2179], ["Ga", 0.6667, 0.8333, 0.2179], ["Ga", 0.5, 0.0, 0.2179], ["Ga", 0.6667, 0.3333, 0.2179], ["Ga", 0.8333, 0.6667, 0.2179], ["Ga", 0.8333, 0.1667, 0.2179], ["N", 0.1667, 0.6667, 0.2314], ["N", 0.3333, 1.0, 0.2314], ["N", 0.1667, 0.1667, 0.2314], ["N", 0.3333, 0.5, 0.2314], ["N", 0.5, 0.8333, 0.2314], ["N", 0.5, 0.3333, 0.2314], ["N", 0.6667, 0.6667, 0.2314], ["N", 0.8333, 1.0, 0.2314], ["N", 0.6667, 0.1667, 0.2314], ["N", 0.8333, 0.5, 0.2314], ["N", 0.0, 0.8333, 0.2314], ["N", 1.0, 0.3333, 0.2314], ["H", 0.3333, 1.0, 0.2528], ["H", 0.1667, 0.1667, 0.2528], ["H", 0.3333, 0.5, 0.2528], ["H", 0.5, 0.8333, 0.2528], ["H", 0.6667, 0.6667, 0.2528], ["H", 0.6667, 0.1667, 0.2528], ["H", 0.8333, 0.5, 0.2528], ["H", 0.0, 0.8333, 0.2528], ["H", 1.0, 0.3333, 0.2528], ["O", 0.7245, 0.7313, 0.8877], ["Al", 0.4277, 0.5048, 0.7931], ["B", 0.7664, 0.0184, 0.8448], ["B", 0.4314, 0.9789, 0.6489], ["O", 0.8133, 0.4673, 0.9223], ["O", 0.5053, 0.8517, 0.7443], ["O", 0.9775, 0.6921, 0.9055], ["Al", 0.4596, 0.1843, 0.7215], ["Al", 0.4701, 0.9125, 0.7125], ["O", 0.3621, 0.1282, 0.6913], ["O", 0.3216, 0.201, 0.8716], ["O", 0.4261, 0.0107, 0.8965], ["O", 0.2799, 0.1639, 0.6256], ["O", 0.0048, 0.5245, 0.63], ["Al", 0.2075, 0.7614, 0.8399], ["B", 0.2987, 0.875, 0.9511], ["Al", 0.8379, 0.3655, 0.6439], ["O", 0.5987, 0.2012, 0.87], ["O", 0.8463, 0.1662, 0.9594], ["Al", 0.6929, 0.5156, 0.8163], ["B", 0.8599, 0.5723, 0.9033], ["O", 0.2608, 0.4382, 0.7228], ["B", 0.818, 0.7015, 0.6756], ["O", 0.9981, 0.6707, 0.7725], ["O", 0.8467, 0.5208, 0.7176], ["O", 0.6304, 0.862, 0.9597], ["O", 0.4161, 0.0781, 0.787], ["O", 0.757, 0.1629, 0.9064], ["B", 0.2569, 0.259, 0.7546], ["Al", 0.8943, 0.2636, 0.8825], ["O", 0.5017, 0.8852, 0.7959], ["B", 0.7562, 0.1107, 0.7068], ["B", 0.1669, 0.1816, 0.6273], ["Al", 0.4228, 0.2577, 0.7835], ["O", 0.1635, 0.441, 0.8692], ["B", 0.9518, 0.9569, 0.9397], ["Al", 0.6225, 0.4548, 0.6449], ["O", 0.3745, 0.2371, 0.7468], ["O", 0.2401, 0.7957, 0.7633], ["O", 0.7416, 0.6661, 0.8405], ["O", 0.1737, 0.8229, 0.966], ["O", 0.4282, 0.6102, 0.7645], ["O", 0.8873, 0.4047, 0.8659], ["O", 0.639, 0.0201, 0.697], ["Al", 0.0073, 0.1442, 0.7215], ["O", 0.8036, 0.6707, 0.7937], ["O", 0.3891, 0.6586, 0.9648], ["B", 0.8331, 0.4899, 0.9516], ["O", 0.9386, 0.7276, 0.6895], ["O", 0.8418, 0.2303, 0.6273], ["O", 0.1379, 0.7775, 0.6277], ["B", 0.9106, 0.7215, 0.7742], ["B", 0.3088, 0.8783, 0.8972], ["Al", 0.499, 0.8045, 0.8297], ["Al", 0.5551, 0.7888, 0.7733], ["O", 0.3903, 0.6437, 0.6262], ["O", 0.474, 0.6905, 0.8646], ["B", 0.5164, 0.7419, 0.9502], ["O", 0.0776, 0.7135, 0.7251], ["O", 0.7686, 0.6102, 0.6538], ["Al", 0.6999, 0.3738, 0.8605], ["O", 0.5581, 0.6961, 0.809], ["B", 0.1103, 0.7292, 0.7533], ["O", 0.8602, 0.1412, 0.8565], ["Al", 0.3155, 0.5529, 0.8504], ["O", 0.5092, 0.3342, 0.6676], ["O", 0.6192, 0.9668, 0.8506], ["O", 0.161, 0.3803, 0.9619], ["O", 0.3343, 0.7256, 0.7052], ["O", 0.354, 0.4432, 0.8293], ["O", 0.4268, 0.9322, 0.9614], ["B", 0.9527, 0.6515, 0.7107], ["O", 0.6089, 0.9137, 0.9057], ["O", 0.3792, 0.8921, 0.6735], ["O", 0.4534, 0.4437, 0.962], ["O", 0.6448, 0.8183, 0.6244], ["O", 0.263, 0.9251, 0.824], ["O", 0.0289, 0.34, 0.9096], ["Al", 0.3451, 0.4692, 0.641], ["O", 0.7715, 0.5467, 0.8792], ["O", 0.89, 0.0059, 0.9223], ["O", 0.0326, 0.0782, 0.6248], ["O", 0.569, 0.3967, 0.8436], ["Al", 0.5804, 0.7498, 0.8943], ["O", 0.119, 0.2382, 0.6938], ["O", 0.2802, 0.451, 0.9112], ["O", 0.5013, 0.4854, 0.6255], ["B", 0.4436, 0.1936, 0.6693], ["O", 0.4478, 0.9215, 0.6252], ["B", 0.9265, 0.498, 0.8425], ["O", 0.8923, 0.6408, 0.9604], ["Al", 0.4448, 0.1829, 0.8896], ["O", 0.1264, 0.1763, 0.7479], ["Al", 0.3883, 0.6132, 0.7275], ["Al", 0.4144, 0.9292, 0.7674], ["Al", 0.3416, 0.4941, 0.9449], ["Al", 0.0438, 0.7778, 0.9373], ["O", 0.8026, 0.448, 0.8269], ["Al", 0.5161, 0.3278, 0.9488], ["B", 0.7581, 0.3953, 0.7041], ["O", 0.5526, 0.4355, 0.7913], ["B", 0.2882, 0.749, 0.68], ["B", 0.2258, 0.3713, 0.697], ["O", 0.5102, 0.6657, 0.9272], ["O", 0.5247, 0.7236, 0.6668], ["O", 0.8758, 0.1983, 0.7155], ["O", 0.6916, 0.3998, 0.9646], ["O", 0.5535, 0.6712, 0.7128], ["O", 0.4099, 0.1731, 0.9662], ["O", 0.751, 0.7708, 0.6837], ["Al", 0.6034, 0.0494, 0.8844], ["O", 0.9008, 0.919, 0.9674], ["O", 0.3103, 0.6863, 0.8296], ["B", 0.6115, 0.722, 0.688], ["O", 0.9331, 0.8323, 0.7576], ["B", 0.1063, 0.6587, 0.6411], ["O", 0.2503, 0.8318, 0.9237], ["O", 0.7044, 0.382, 0.6246], ["O", 0.7416, 0.8525, 0.7736], ["O", 0.2537, 0.7986, 0.8751], ["O", 0.8726, 0.9776, 0.7323], ["O", 0.3066, 0.4498, 0.6751], ["B", 0.7447, 0.6554, 0.8691], ["Al", 0.9902, 0.3285, 0.947], ["O", 0.3328, 0.174, 0.8162], ["O", 0.7968, 0.9377, 0.8287], ["B", 0.5279, 0.7394, 0.6386], ["B", 0.8489, 0.8908, 0.7535], ["O", 0.943, 0.4508, 0.9618], ["O", 0.3005, 0.335, 0.7792], ["O", 0.4421, 0.0269, 0.7342], ["O", 0.7985, 0.3711, 0.6783], ["B", 0.1648, 0.4137, 0.8966], ["Al", 0.3829, 0.3058, 0.8431], ["B", 0.3324, 0.0475, 0.8112], ["O", 0.5167, 0.311, 0.914], ["Al", 0.7476, 0.7847, 0.8106], ["O", 0.6388, 0.3016, 0.7174], ["O", 0.0589, 0.9384, 0.9322], ["O", 0.1739, 0.6556, 0.6653], ["Al", 0.7496, 0.0272, 0.9306], ["O", 0.0403, 0.6173, 0.8382], ["O", 0.4746, 0.1166, 0.6498], ["O", 0.1962, 0.3256, 0.6242]]}, "structure_after_r2scan": {"lattice_angstrom": [[9.567, 5.524, 0.0], [-9.567, 5.524, 0.0], [0.0, 0.0, 47.67]], "sites_fractional": [["Ga", 0.0045, 0.5028, 0.5897], ["Ga", 0.1671, 0.8292, 0.5913], ["Ga", 0.0032, 0.0089, 0.5893], ["Ga", 0.1686, 0.3344, 0.5861], ["Ga", 0.3442, 0.669, 0.5886], ["Ga", 0.3302, 0.1656, 0.5885], ["Ga", 0.5006, 0.497, 0.5857], ["Ga", 0.6676, 0.8373, 0.5875], ["Ga", 0.4959, 0.9954, 0.5902], ["Ga", 0.6691, 0.3303, 0.5866], ["Ga", 0.8342, 0.6668, 0.5868], ["Ga", 0.8357, 0.1711, 0.5925], ["N", 0.1734, 0.6661, 0.5763], ["N", 0.3292, 0.9972, 0.5764], ["N", 0.1681, 0.1689, 0.5726], ["N", 0.336, 0.5008, 0.5738], ["N", 0.5011, 0.8348, 0.574], ["N", 0.5009, 0.3293, 0.5745], ["N", 0.6697, 0.6678, 0.5751], ["N", 0.8347, 0.0048, 0.5763], ["N", 0.6642, 0.1609, 0.5759], ["N", 0.8395, 0.504, 0.5748], ["N", 0.001, 0.8361, 0.5774], ["N", 0.002, 0.3368, 0.5757], ["Ga", 0.1679, 0.6665, 0.5349], ["Ga", 0.333, 0.9996, 0.5351], ["Ga", 0.1671, 0.1669, 0.5332], ["Ga", 0.333, 0.5003, 0.5334], ["Ga", 0.4997, 0.8338, 0.5339], ["Ga", 0.4993, 0.3316, 0.5338], ["Ga", 0.6673, 0.6674, 0.5337], ["Ga", 0.8341, 0.002, 0.535], ["Ga", 0.6661, 0.1643, 0.5349], ["Ga", 0.8348, 0.5006, 0.5338], ["Ga", 0.0013, 0.835, 0.5348], ["Ga", 0.9995, 0.3334, 0.5346], ["N", 0.0, 0.5, 0.5207], ["N", 0.1667, 0.8333, 0.5207], ["N", 0.0, 0.0, 0.5207], ["N", 0.1667, 0.3333, 0.5207], ["N", 0.3333, 0.6667, 0.5207], ["N", 0.3333, 0.1667, 0.5207], ["N", 0.5, 0.5, 0.5207], ["N", 0.6667, 0.8333, 0.5207], ["N", 0.5, 0.0, 0.5207], ["N", 0.6667, 0.3333, 0.5207], ["N", 0.8333, 0.6667, 0.5207], ["N", 0.8333, 0.1667, 0.5207], ["Ga", 0.0, 0.5, 0.4796], ["Ga", 0.1667, 0.8333, 0.4796], ["Ga", 0.0, 0.0, 0.4796], ["Ga", 0.1667, 0.3333, 0.4796], ["Ga", 0.3333, 0.6667, 0.4796], ["Ga", 0.3333, 0.1667, 0.4796], ["Ga", 0.5, 0.5, 0.4796], ["Ga", 0.6667, 0.8333, 0.4796], ["Ga", 0.5, 0.0, 0.4796], ["Ga", 0.6667, 0.3333, 0.4796], ["Ga", 0.8333, 0.6667, 0.4796], ["Ga", 0.8333, 0.1667, 0.4796], ["N", 0.1667, 0.6667, 0.4662], ["N", 0.3333, 1.0, 0.4662], ["N", 0.1667, 0.1667, 0.4662], ["N", 0.3333, 0.5, 0.4662], ["N", 0.5, 0.8333, 0.4662], ["N", 0.5, 0.3333, 0.4662], ["N", 0.6667, 0.6667, 0.4662], ["N", 0.8333, 1.0, 0.4662], ["N", 0.6667, 0.1667, 0.4662], ["N", 0.8333, 0.5, 0.4662], ["N", 0.0, 0.8333, 0.4662], ["N", 1.0, 0.3333, 0.4662], ["Ga", 0.1667, 0.6667, 0.4251], ["Ga", 0.3333, 1.0, 0.4251], ["Ga", 0.1667, 0.1667, 0.4251], ["Ga", 0.3333, 0.5, 0.4251], ["Ga", 0.5, 0.8333, 0.4251], ["Ga", 0.5, 0.3333, 0.4251], ["Ga", 0.6667, 0.6667, 0.4251], ["Ga", 0.8333, 1.0, 0.4251], ["Ga", 0.6667, 0.1667, 0.4251], ["Ga", 0.8333, 0.5, 0.4251], ["Ga", 0.0, 0.8333, 0.4251], ["Ga", 1.0, 0.3333, 0.4251], ["N", 0.0, 0.5, 0.4117], ["N", 0.1667, 0.8333, 0.4117], ["N", 0.0, 0.0, 0.4117], ["N", 0.1667, 0.3333, 0.4117], ["N", 0.3333, 0.6667, 0.4117], ["N", 0.3333, 0.1667, 0.4117], ["N", 0.5, 0.5, 0.4117], ["N", 0.6667, 0.8333, 0.4117], ["N", 0.5, 0.0, 0.4117], ["N", 0.6667, 0.3333, 0.4117], ["N", 0.8333, 0.6667, 0.4117], ["N", 0.8333, 0.1667, 0.4117], ["Ga", 0.0, 0.5, 0.3706], ["Ga", 0.1667, 0.8333, 0.3706], ["Ga", 0.0, 0.0, 0.3706], ["Ga", 0.1667, 0.3333, 0.3706], ["Ga", 0.3333, 0.6667, 0.3706], ["Ga", 0.3333, 0.1667, 0.3706], ["Ga", 0.5, 0.5, 0.3706], ["Ga", 0.6667, 0.8333, 0.3706], ["Ga", 0.5, 0.0, 0.3706], ["Ga", 0.6667, 0.3333, 0.3706], ["Ga", 0.8333, 0.6667, 0.3706], ["Ga", 0.8333, 0.1667, 0.3706], ["N", 0.1667, 0.6667, 0.3572], ["N", 0.3333, 1.0, 0.3572], ["N", 0.1667, 0.1667, 0.3572], ["N", 0.3333, 0.5, 0.3572], ["N", 0.5, 0.8333, 0.3572], ["N", 0.5, 0.3333, 0.3572], ["N", 0.6667, 0.6667, 0.3572], ["N", 0.8333, 1.0, 0.3572], ["N", 0.6667, 0.1667, 0.3572], ["N", 0.8333, 0.5, 0.3572], ["N", 0.0, 0.8333, 0.3572], ["N", 1.0, 0.3333, 0.3572], ["H", 0.3333, 1.0, 0.3358], ["H", 0.1667, 0.1667, 0.3358], ["H", 0.3333, 0.5, 0.3358], ["H", 0.5, 0.8333, 0.3358], ["H", 0.6667, 0.6667, 0.3358], ["H", 0.6667, 0.1667, 0.3358], ["H", 0.8333, 0.5, 0.3358], ["H", 0.0, 0.8333, 0.3358], ["H", 1.0, 0.3333, 0.3358], ["Ga", 0.9941, 0.4972, 0.0002], ["Ga", 0.1655, 0.833, 0.0039], ["Ga", 0.9937, 0.9963, 0.0], ["Ga", 0.1651, 0.3374, 0.9997], ["Ga", 0.3391, 0.6691, 0.0024], ["Ga", 0.3388, 0.1682, 0.9999], ["Ga", 0.4967, 0.4965, 0.0001], ["Ga", 0.6706, 0.8427, 0.9983], ["Ga", 0.4871, 0.9955, 0.9979], ["Ga", 0.6669, 0.3385, 0.0011], ["Ga", 0.8398, 0.6682, 0.9974], ["Ga", 0.8295, 0.1644, 0.9984], ["N", 0.1659, 0.6616, 0.013], ["N", 0.3303, 0.9995, 0.0151], ["N", 0.1658, 0.1673, 0.011], ["N", 0.3326, 0.4987, 0.0143], ["N", 0.5021, 0.8381, 0.014], ["N", 0.5022, 0.3377, 0.0152], ["N", 0.6689, 0.6698, 0.0098], ["N", 0.8305, 0.0037, 0.0143], ["N", 0.6606, 0.1642, 0.0107], ["N", 0.8349, 0.5035, 0.0146], ["N", 0.998, 0.832, 0.0141], ["N", 0.9953, 0.3309, 0.0131], ["Ga", 0.1662, 0.665, 0.0546], ["Ga", 0.3343, 0.0008, 0.0551], ["Ga", 0.1668, 0.1667, 0.0534], ["Ga", 0.3334, 0.4992, 0.0548], ["Ga", 0.5012, 0.8351, 0.0543], ["Ga", 0.5004, 0.3341, 0.055], ["Ga", 0.6676, 0.6674, 0.0529], ["Ga", 0.8323, 0.0006, 0.0545], ["Ga", 0.6655, 0.1656, 0.0532], ["Ga", 0.8337, 0.5011, 0.0547], ["Ga", 0.9986, 0.8327, 0.0547], ["Ga", 0.9989, 0.3325, 0.0541], ["N", 0.0, 0.5, 0.0679], ["N", 0.1667, 0.8333, 0.0679], ["N", 0.0, 0.0, 0.0679], ["N", 0.1667, 0.3333, 0.0679], ["N", 0.3333, 0.6667, 0.0679], ["N", 0.3333, 0.1667, 0.0679], ["N", 0.5, 0.5, 0.0679], ["N", 0.6667, 0.8333, 0.0679], ["N", 0.5, 0.0, 0.0679], ["N", 0.6667, 0.3333, 0.0679], ["N", 0.8333, 0.6667, 0.0679], ["N", 0.8333, 0.1667, 0.0679], ["Ga", 0.0, 0.5, 0.109], ["Ga", 0.1667, 0.8333, 0.109], ["Ga", 0.0, 0.0, 0.109], ["Ga", 0.1667, 0.3333, 0.109], ["Ga", 0.3333, 0.6667, 0.109], ["Ga", 0.3333, 0.1667, 0.109], ["Ga", 0.5, 0.5, 0.109], ["Ga", 0.6667, 0.8333, 0.109], ["Ga", 0.5, 0.0, 0.109], ["Ga", 0.6667, 0.3333, 0.109], ["Ga", 0.8333, 0.6667, 0.109], ["Ga", 0.8333, 0.1667, 0.109], ["N", 0.1667, 0.6667, 0.1224], ["N", 0.3333, 1.0, 0.1224], ["N", 0.1667, 0.1667, 0.1224], ["N", 0.3333, 0.5, 0.1224], ["N", 0.5, 0.8333, 0.1224], ["N", 0.5, 0.3333, 0.1224], ["N", 0.6667, 0.6667, 0.1224], ["N", 0.8333, 1.0, 0.1224], ["N", 0.6667, 0.1667, 0.1224], ["N", 0.8333, 0.5, 0.1224], ["N", 0.0, 0.8333, 0.1224], ["N", 1.0, 0.3333, 0.1224], ["Ga", 0.1667, 0.6667, 0.1634], ["Ga", 0.3333, 1.0, 0.1634], ["Ga", 0.1667, 0.1667, 0.1634], ["Ga", 0.3333, 0.5, 0.1634], ["Ga", 0.5, 0.8333, 0.1634], ["Ga", 0.5, 0.3333, 0.1634], ["Ga", 0.6667, 0.6667, 0.1634], ["Ga", 0.8333, 1.0, 0.1634], ["Ga", 0.6667, 0.1667, 0.1634], ["Ga", 0.8333, 0.5, 0.1634], ["Ga", 0.0, 0.8333, 0.1634], ["Ga", 1.0, 0.3333, 0.1634], ["N", 0.0, 0.5, 0.1769], ["N", 0.1667, 0.8333, 0.1769], ["N", 0.0, 0.0, 0.1769], ["N", 0.1667, 0.3333, 0.1769], ["N", 0.3333, 0.6667, 0.1769], ["N", 0.3333, 0.1667, 0.1769], ["N", 0.5, 0.5, 0.1769], ["N", 0.6667, 0.8333, 0.1769], ["N", 0.5, 0.0, 0.1769], ["N", 0.6667, 0.3333, 0.1769], ["N", 0.8333, 0.6667, 0.1769], ["N", 0.8333, 0.1667, 0.1769], ["Ga", 0.0, 0.5, 0.2179], ["Ga", 0.1667, 0.8333, 0.2179], ["Ga", 0.0, 0.0, 0.2179], ["Ga", 0.1667, 0.3333, 0.2179], ["Ga", 0.3333, 0.6667, 0.2179], ["Ga", 0.3333, 0.1667, 0.2179], ["Ga", 0.5, 0.5, 0.2179], ["Ga", 0.6667, 0.8333, 0.2179], ["Ga", 0.5, 0.0, 0.2179], ["Ga", 0.6667, 0.3333, 0.2179], ["Ga", 0.8333, 0.6667, 0.2179], ["Ga", 0.8333, 0.1667, 0.2179], ["N", 0.1667, 0.6667, 0.2314], ["N", 0.3333, 1.0, 0.2314], ["N", 0.1667, 0.1667, 0.2314], ["N", 0.3333, 0.5, 0.2314], ["N", 0.5, 0.8333, 0.2314], ["N", 0.5, 0.3333, 0.2314], ["N", 0.6667, 0.6667, 0.2314], ["N", 0.8333, 1.0, 0.2314], ["N", 0.6667, 0.1667, 0.2314], ["N", 0.8333, 0.5, 0.2314], ["N", 0.0, 0.8333, 0.2314], ["N", 1.0, 0.3333, 0.2314], ["H", 0.3333, 1.0, 0.2528], ["H", 0.1667, 0.1667, 0.2528], ["H", 0.3333, 0.5, 0.2528], ["H", 0.5, 0.8333, 0.2528], ["H", 0.6667, 0.6667, 0.2528], ["H", 0.6667, 0.1667, 0.2528], ["H", 0.8333, 0.5, 0.2528], ["H", 0.0, 0.8333, 0.2528], ["H", 1.0, 0.3333, 0.2528], ["O", 0.7196, 0.7388, 0.8867], ["Al", 0.422, 0.5214, 0.7919], ["B", 0.7636, 0.0287, 0.8437], ["B", 0.4262, 0.9828, 0.65], ["O", 0.8127, 0.4755, 0.9214], ["O", 0.5123, 0.881, 0.744], ["O", 0.9729, 0.7011, 0.9048], ["Al", 0.4415, 0.1909, 0.7206], ["Al", 0.4642, 0.9208, 0.712], ["O", 0.349, 0.1482, 0.6893], ["O", 0.3221, 0.2117, 0.87], ["O", 0.4265, 0.0223, 0.8959], ["O", 0.281, 0.1616, 0.6255], ["O", 0.0014, 0.5207, 0.6303], ["Al", 0.2033, 0.7769, 0.8385], ["B", 0.2987, 0.8802, 0.9503], ["Al", 0.8347, 0.3597, 0.6439], ["O", 0.6003, 0.2134, 0.8695], ["O", 0.8463, 0.1722, 0.9586], ["Al", 0.6835, 0.5212, 0.8142], ["B", 0.8558, 0.5807, 0.9024], ["O", 0.2725, 0.4135, 0.725], ["B", 0.828, 0.6815, 0.6688], ["O", 0.9896, 0.6763, 0.7702], ["O", 0.8376, 0.5174, 0.7173], ["O", 0.63, 0.8627, 0.96], ["O", 0.4, 0.0883, 0.7842], ["O", 0.7597, 0.1742, 0.9053], ["B", 0.2429, 0.303, 0.7491], ["Al", 0.8948, 0.2769, 0.8809], ["O", 0.4919, 0.8982, 0.7952], ["B", 0.7466, 0.1133, 0.7048], ["B", 0.1707, 0.1836, 0.6278], ["Al", 0.3973, 0.2704, 0.7801], ["O", 0.1624, 0.4519, 0.8687], ["B", 0.9568, 0.9681, 0.9389], ["Al", 0.6289, 0.458, 0.6417], ["O", 0.3603, 0.2526, 0.7438], ["O", 0.2325, 0.7996, 0.7611], ["O", 0.7311, 0.6714, 0.8392], ["O", 0.1733, 0.8267, 0.9653], ["O", 0.4239, 0.6275, 0.7624], ["O", 0.8869, 0.4164, 0.864], ["O", 0.6301, 0.0223, 0.6948], ["Al", 0.9909, 0.1434, 0.7217], ["O", 0.7972, 0.6785, 0.7923], ["O", 0.3869, 0.6616, 0.9646], ["B", 0.8326, 0.4967, 0.9507], ["O", 0.9435, 0.6886, 0.6809], ["O", 0.8427, 0.2254, 0.6279], ["O", 0.1317, 0.7731, 0.628], ["B", 0.8983, 0.7231, 0.7715], ["B", 0.3075, 0.8913, 0.8961], ["Al", 0.4936, 0.8188, 0.8287], ["Al", 0.5495, 0.8061, 0.7724], ["O", 0.3915, 0.6429, 0.6263], ["O", 0.4693, 0.7021, 0.8641], ["B", 0.5146, 0.7461, 0.9499], ["O", 0.0711, 0.7102, 0.7225], ["O", 0.7822, 0.6246, 0.6423], ["Al", 0.6989, 0.3837, 0.8584], ["O", 0.5506, 0.7098, 0.8075], ["B", 0.1024, 0.7315, 0.7512], ["O", 0.8582, 0.1513, 0.8554], ["Al", 0.3125, 0.5655, 0.8496], ["O", 0.5128, 0.348, 0.6656], ["O", 0.6164, 0.978, 0.8499], ["O", 0.16, 0.3851, 0.9616], ["O", 0.3397, 0.7206, 0.7042], ["O", 0.3522, 0.4568, 0.8284], ["O", 0.4264, 0.936, 0.9609], ["B", 0.9492, 0.6383, 0.7077], ["O", 0.61, 0.9244, 0.9054], ["O", 0.3701, 0.892, 0.6743], ["O", 0.4531, 0.4491, 0.9617], ["O", 0.6434, 0.8257, 0.6251], ["O", 0.2556, 0.9392, 0.8224], ["O", 0.0274, 0.3498, 0.9088], ["Al", 0.3548, 0.4727, 0.6433], ["O", 0.7675, 0.5553, 0.8781], ["O", 0.8932, 0.0148, 0.9214], ["O", 0.0353, 0.0833, 0.6247], ["O", 0.5647, 0.4015, 0.8417], ["Al", 0.5771, 0.7592, 0.8935], ["O", 0.1065, 0.2302, 0.6934], ["O", 0.2778, 0.4552, 0.9107], ["O", 0.5018, 0.4849, 0.6242], ["B", 0.4409, 0.2061, 0.6686], ["O", 0.4399, 0.9256, 0.626], ["B", 0.9244, 0.5115, 0.8406], ["O", 0.8918, 0.6467, 0.9599], ["Al", 0.4452, 0.1951, 0.8882], ["O", 0.1073, 0.1973, 0.7486], ["Al", 0.3894, 0.6043, 0.7258], ["Al", 0.4043, 0.9414, 0.7659], ["Al", 0.3412, 0.4991, 0.9441], ["Al", 0.0446, 0.7859, 0.9363], ["O", 0.7998, 0.4604, 0.8252], ["Al", 0.515, 0.333, 0.9481], ["B", 0.7449, 0.3932, 0.7034], ["O", 0.5403, 0.4457, 0.7898], ["B", 0.2866, 0.7464, 0.6801], ["B", 0.2203, 0.3543, 0.6972], ["O", 0.5067, 0.6728, 0.9264], ["O", 0.531, 0.6788, 0.6642], ["O", 0.8656, 0.2029, 0.7135], ["O", 0.6913, 0.405, 0.964], ["O", 0.5552, 0.6627, 0.7127], ["O", 0.4107, 0.1784, 0.9659], ["O", 0.7491, 0.7185, 0.6849], ["Al", 0.6042, 0.0611, 0.8837], ["O", 0.9077, 0.9334, 0.9667], ["O", 0.3055, 0.699, 0.8292], ["B", 0.6142, 0.689, 0.6876], ["O", 0.9131, 0.8248, 0.7531], ["B", 0.1023, 0.6552, 0.6416], ["O", 0.2503, 0.8407, 0.9228], ["O", 0.7005, 0.3703, 0.6238], ["O", 0.7348, 0.8605, 0.7721], ["O", 0.2492, 0.8153, 0.8738], ["O", 0.8561, 0.9744, 0.7291], ["O", 0.2981, 0.4471, 0.6771], ["B", 0.7386, 0.6627, 0.8677], ["Al", 0.9902, 0.3349, 0.9461], ["O", 0.3183, 0.1864, 0.8136], ["O", 0.7909, 0.9464, 0.8273], ["B", 0.5306, 0.7278, 0.638], ["B", 0.8333, 0.8885, 0.7507], ["O", 0.9428, 0.4567, 0.9611], ["O", 0.2922, 0.3614, 0.7763], ["O", 0.4197, 0.0294, 0.7313], ["O", 0.7872, 0.3737, 0.6771], ["B", 0.1635, 0.4219, 0.896], ["Al", 0.3784, 0.3155, 0.8412], ["B", 0.3205, 0.0602, 0.8087], ["O", 0.5136, 0.3196, 0.9134], ["Al", 0.7407, 0.7928, 0.8093], ["O", 0.6241, 0.2996, 0.7157], ["O", 0.0636, 0.9485, 0.9316], ["O", 0.175, 0.6516, 0.6651], ["Al", 0.7543, 0.0392, 0.9289], ["O", 0.0367, 0.6324, 0.8368], ["O", 0.4751, 0.1216, 0.6517], ["O", 0.2054, 0.3297, 0.6253]]}, "definitions": "The barrier for holes is the channel's valence edge less the insulator's, and that for electrons is the insulator's conduction edge less the channel's. By our own rule, the glass's valence edge passes over one filled level for every 20 anions, which in oxides usually puts it 0.2 to 0.7 eV under the highest, and with nitrogen can put it further. Its conduction edge passes over up to as many empty levels that are spread over fewer than ten atoms.", "run_times": ["r²SCAN and HSE06 on the channel's crystal (4 atoms): 11 s on 16 vCPUs (Intel Xeon).", "melt, quench and vibrations of the glass with PET-MAD, 6 runs (130 atoms): 977 to 2,703 s each on 4 vCPUs (AMD EPYC, Intel Xeon).", "r²SCAN relaxation of the glass in the DFT code, 6 runs (130 atoms): 220 to 573 s each on 16 vCPUs (AMD EPYC, Intel Xeon).", "levels of the glass in the DFT code, once with HSE06 and twice with dielectric-dependent PBE0, 6 runs (130 atoms): 246 to 554 s each on 16 vCPUs (AMD EPYC, Intel Xeon).", "melt and quench of the insulator on the channel with PET-MAD, 10 runs (312 atoms): 1,243 to 1,884 s each on 16 vCPUs (AMD EPYC).", "r²SCAN relaxation of the stack in the DFT code, 10 runs (402 atoms): 347 to 809 s each on 16 vCPUs (AMD EPYC, Intel Xeon)."]}